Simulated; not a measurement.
{"formula": "Sr2FeO3", "space_group": "Immm", "property": "Bader charges", "method": {"name": "r²SCAN+U (U = 2.5 eV on Fe), with Bader's analysis of the density", "program": "our DFT code", "known_error": "In our tests on over 100 crystals, our DFT code's and VASP's mean charges of an element differed by 0.01 e in the median, and by about 0.3 e at most, in perchlorates, where our DFT code's match a calculation with all the electrons."}, "notes": ["Sites are numbered by element in the order of the structure's list, and are given only where an element's atoms differ by 0.05 e or more.", "A Bader charge is not an oxidation state: in a salt it's usually smaller, and in an alloy it also counts how the atoms share the space.", "Our own script averages the atoms' charges, and gives any maximum of the density on a bond between two like atoms of a non-metal or metalloid to those atoms.", "The remaining notes are on the crystal's structure and ground state.", "In our tests on oxides, the gap in r²SCAN with a U missed measured ones by 0.5 eV on average, and was about as often too wide as too narrow.", "r²SCAN+U can choose the wrong magnetic order, or give one to a crystal that really has none."], "caution": "The crystal's structure or ground state is in some doubt; see the notes after the results.", "values": {"mean_charges_e": {"Sr": 1.55, "Fe": 1.23, "O": -1.44}, "charges_of_unlike_sites_e": {"O1": -1.41, "O2": -1.46}, "mean_basin_volumes_Å3": {"Sr": 16.4, "Fe": 12.7, "O": 14.8}}, "structure": {"cell": {"a": 3.533, "b": 3.942, "c": 12.936}, "sites": [["Sr", "4i", 0, 0, 0.3504], ["Fe", "2a", 0, 0, 0], ["O", "2d", 0.5, 0, 0.5], ["O", "4i", 0, 0, 0.1571]], "relaxed_in": "r²SCAN+U (U = 2.5 eV on Fe)", "starting_structure": "a calculated one from the Materials Project"}, "ground_state": {"method": "r²SCAN+U", "program": "our DFT code", "energy_above_hull_meV_per_atom": 6, "magnetic_order": "antiferromagnetic"}, "notes_on_the_results": {"notes": ["The remaining notes are on the crystal's structure and ground state.", "The lowest calculated mixture of competing phases rests on the fitted energy of Fe, with which that metal's compounds are usually off by 0.1 eV for each of its atoms, and seldom by over 0.3. Alloys and other metal-rich compounds of Fe are left out in r²SCAN+U, and one of them might lower the mixture."]}, "run_times": {"this_property": ["Our DFT code, r²SCAN+U single point with Bader charges (12 atoms, 240 k-points, spin-polarised): 9 s on 16 vCPUs (AMD EPYC)."]}}